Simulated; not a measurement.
{"property": "XPS core-level shifts at a defect", "host": "silicon", "formula": "Si", "space_group": "Fd-3m", "defect": "Se on a site of Si next to Te on a site of Si", "symbol": "Se_Si–Te_Si(0)", "charge": 0, "series": ["Core-level shifts of Se in silicon", "Core-level shifts of Te in silicon", "Core-level shifts of the host's atoms around a guest on a site of Si next to Te on a site of Si in silicon"], "method": "Every value is calculated by DFT, and not measured, in the plane-wave PAW program VASP 6.6.1. The cell has 216 sites, on a lattice from r²SCAN in our DFT code, with one mean-value k-point, a cutoff of 320 eV and the PAW files Se_GW, Si_GW and Te_GW. The start is the lowest state of this charge in an earlier search of many sites, shapes and spins, in r²SCAN and HSE06. Its relaxation is in the meta-GGA r²SCAN, as a closed shell. That state's bonds, charges and core levels are used to choose at most three atoms, within 5.5 Å of the defect. On that structure, r²SCAN, the screened hybrid HSE06 and the GGA PBEsol give each one's binding energy as the difference of two total energies (ΔSCF), without and with a whole core hole. Its electron leaves the cell, the valence electrons relax, and the atoms and the other core electrons are held. The hole has no spin, and there is no spin–orbit coupling. Such an energy holds a constant of the PAW file, so only its shift is given, from a reference in the same supercell. Our own code aligns each cell with the perfect one by its far atoms' core levels, and takes out the potential of a charged defect's images, as Kumagai and Oba's point charges (Phys. Rev. B 89, 195205) in the crystal's calculated static permittivity. The warm-ups start from neutral atoms' density, which in a charged cell draws a harmless warning from VASP's mixer (BRMIX).", "definitions": "A positive shift is to a higher binding energy. It's that between two peaks of one sample, with one Fermi level, in the limit of few defects. A defect that moves the Fermi level also moves all the peaks together, which isn't counted. A charged defect's own potential is counted, with no screening by free carriers or by a nearby defect of the other sign. The initial-state part is from the Kohn–Sham core level in the ground state, and the screening part is the rest, which is negative where the electrons screen the hole better than at the reference. The final state is the one that an SCF with a closed shell reached, and there are no satellites, widths or intensities. Few atoms lie beside a dilute defect, so a shift doesn't show that its peak could be seen. A small v is a vacancy.", "lab_check": "This method missed its lab check, whose mark was a mean miss of 25%. On 36 shifts of a host's atom with one or two known bonds changed, r²SCAN's mean miss was 0.63 eV, or 56% of the measured shifts' mean size (59% in HSE06 and 52% in PBEsol). Of the 34 that were measured at 0.3 eV or more, it gave 33 the right sign and 1 almost no shift, but it gave the smaller shift of Si–H in silicon the wrong sign. All are lines of O, C, Si, Ge or As, so no metal's line was checked, and none was measured at a lone defect in a bulk crystal. They are of the same bond at a surface, at an interface or in a film, where its strain, screening and charge differ. Our shift was too large in 13 of the 14 where our defect was charged (mostly O–H), and too small in 15 of the 22 where it was neutral. On 6 shifts between two forms of a guest, mostly in heavily doped or implanted samples, r²SCAN's mean miss was 2.55 eV (89%), with every sign right. Most of that miss is from two shifts in SiO₂ between forms of opposite charge, which it made about 2.5 times too large.", "known_error": "In our tests in r²SCAN, a cell about twice as large moved 35 shifts at 16 charged defects by a mean 0.02 eV (1.5% of their mean size) and at most 0.08, and 12 shifts at 6 neutral ones by a mean 0.04 eV (6%) and at most 0.15, at a deep defect in silicon. A cutoff of 600 eV with harder PAW files for the light elements moved 20 shifts by a mean 0.01 eV (0.7%). Like atoms' core levels in the perfect cells differ by up to 0.04 eV, and mostly by under 0.01, so a shift of under 0.1 eV means little. Searching 61 defects again, with three times the random moves, found a lower state at 7 of their 183 stable charges (4%).", "notes": ["With one k-point, atoms that should be alike beside a deep defect in silicon can differ in their places and shifts, and the most shifted of them is the one given. ", "In our tests on a few gas molecules, the frozen core of this PAW file for Si made Si 2p shifts about 10% larger than all-electron ΔSCF's in PySCF with bonds to F or Cl, and about 20% with bonds to O."], "lines": [{"line": "Se 3d", "atom": "Se1", "which": "the defect's own Se", "neighbours_in_r²SCAN": "3 Si at 2.43 Å", "against": "the line of Se_Si(0) in the same crystal", "note": "With the hole the far atoms feel only part of the charge that they do of a hole in the perfect crystal (74% in r²SCAN, 73% in HSE06 and 74% in PBEsol). So some charge may have fallen towards that hole, or another final state may lie close by, and this shift is less sure. With the hole in the reference the far atoms feel only part of the charge that they do of a hole in the perfect crystal (64% in r²SCAN, 72% in HSE06 and 62% in PBEsol). So some charge may have fallen towards that hole, or another final state may lie close by, and this shift is less sure.", "shift_eV": {"r²SCAN": -0.89, "HSE06": -0.9, "PBEsol": -0.78}, "agreement_between_methods": "The three methods agree on the sign. They span 0.12 eV, or 14% of their mean size.", "parts_in_r²SCAN_eV": {"initial_state": -0.93, "screening": 0.04}, "alignment_and_images_included_in_r²SCAN_eV": 0.04, "reference_sites_in_r²SCAN": [{"neighbours": "4 Si at 2.51 to 2.56 Å"}]}, {"line": "Te 3d", "atom": "Te2", "which": "the defect's own Te", "neighbours_in_r²SCAN": "3 Si at 2.57 Å and 1 Se at 3.26 Å", "against": "the line of Te_Si(+2) in the same crystal", "note": "With the hole the far atoms feel only part of the charge that they do of a hole in the perfect crystal (73% in r²SCAN and 74% in PBEsol). So some charge may have fallen towards that hole, or another final state may lie close by, and this shift is less sure.", "shift_eV": {"r²SCAN": -1.64, "HSE06": -1.68, "PBEsol": -1.48}, "agreement_between_methods": "The three methods agree on the sign. They span 0.20 eV, or 12% of their mean size.", "parts_in_r²SCAN_eV": {"initial_state": -1.61, "screening": -0.03}, "alignment_and_images_included_in_r²SCAN_eV": -0.4, "reference_sites_in_r²SCAN": [{"neighbours": "4 Si at 2.62 Å"}]}, {"line": "Si 2p", "atom": "Si6", "which": "the Si whose bonds the defect changes most, or one of several such, which is on or near a site of its own, 2.6 Å from the nearest part of the defect", "neighbours_in_r²SCAN": "3 Si at 2.33 to 2.34 Å and 1 Te at 2.57 Å", "against": "the line of Si in the perfect crystal", "note": "With the hole the far atoms feel only part of the charge that they do of a hole in the perfect crystal (68% in r²SCAN, 69% in HSE06 and 72% in PBEsol). So some charge may have fallen towards that hole, or another final state may lie close by, and this shift is less sure.", "shift_eV": {"r²SCAN": 0.33, "HSE06": 0.35, "PBEsol": 0.32}, "agreement_between_methods": "The three methods agree on the sign. They span 0.03 eV, or 9% of their mean size.", "parts_in_r²SCAN_eV": {"initial_state": 0.57, "screening": -0.24}, "alignment_and_images_included_in_r²SCAN_eV": 0.06, "reference_sites_in_r²SCAN": [{"neighbours": "4 Si at 2.36 Å"}]}], "structure_in_r²SCAN": {"shape": "One Se lies 0.82 Å from a 4-fold site of Si, with 3 Si at 2.43 Å. One Te lies on a 4-fold site of Si, with 3 Si at 2.57 Å and 1 Se at 3.26 Å. Those two atoms are 3.26 Å apart.", "largest_force_eV_per_Å": 0.01, "triplet_above_the_closed_shell_at_this_structure_and_k_point_eV": 0.24, "nearest_and_most_shifted_atoms": {"columns": "atom, x, y and z (Å from the defect's middle), and initial-state shift (eV; Se 3d, Si 2p and Te 3d) from its own site in the perfect crystal, or for one of the defect's own atoms from its reference", "rows": ["Se1 -0.941 -0.941 0.942 -0.93", "Te2 0.942 0.941 -0.942 -1.61", "Si3 -1.980 -1.979 -0.989 +0.46", "Si4 -1.981 0.990 1.980 +0.47", "Si5 0.992 -1.980 1.980 +0.46", "Si6 2.416 -0.560 -2.416 +0.57", "Si7 2.416 2.415 0.560 +0.57", "Si8 -0.560 2.416 -2.417 +0.57", "Si9 -0.469 -3.260 3.259 -0.01", "Si10 -3.260 -0.470 3.260 -0.01", "Si11 -3.260 -3.260 0.469 -0.01", "Si12 -1.832 -1.831 4.554 +0.04", "Si13 -4.554 -1.832 1.831 +0.04", "Si14 -1.832 -4.554 1.831 +0.04", "Si15 3.681 0.925 -3.681 +0.10", "Si16 0.925 3.681 -3.681 +0.10", "Si17 0.891 3.644 1.840 +0.16", "Si18 -1.841 3.644 -0.891 +0.16"]}, "references": {"Se_Si(0)": "One Se lies on a 4-fold site of Si, with 4 Si at 2.51 to 2.56 Å.", "Te_Si(+2)": "One Te lies on a 4-fold site of Si, with 4 Si at 2.62 Å."}, "primitive_cell_Å": ["0.0000 2.7221 -2.7221", "-2.7221 -2.7221 0.0000", "0.0000 2.7221 2.7221"], "supercell_matrix": [[-3, -6, -3], [-3, 0, 3], [-3, 0, -3]], "nearest_image_Å": 16.3}, "run_times": ["r²SCAN relaxation in VASP, with core levels and a triplet's single point, 3 runs (216 atoms): 715 to 963 s each on 16 vCPUs (AMD EPYC).", "r²SCAN relaxation of the perfect cell in VASP, with core levels and Bader charges (216 atoms): 466 s on 16 vCPUs (AMD EPYC).", "r²SCAN single point in VASP, and its Bader charges in critic2 (216 atoms): 447 s on 16 vCPUs (Intel Xeon).", "r²SCAN single points without a core hole and with each, in VASP, from a semilocal warm-up, 4 runs (216 atoms): 456 to 1,551 s each on 16 vCPUs (AMD EPYC, Intel Xeon).", "HSE06 single point without a core hole, in VASP, from a semilocal warm-up, 4 runs (216 atoms): 758 to 1,251 s each on 16 vCPUs (AMD EPYC, Intel Xeon).", "HSE06 single point with a core hole, in VASP, from a semilocal warm-up, 6 runs (216 atoms): 754 to 1,404 s each on 16 vCPUs (AMD EPYC, Intel Xeon).", "PBEsol single points without a core hole and with each, in VASP, from a semilocal warm-up, 4 runs (216 atoms): 297 to 801 s each on 16 vCPUs (AMD EPYC, Intel Xeon).", "PBEsol single point without a core hole, in VASP, from a semilocal warm-up (216 atoms): 156 s on 16 vCPUs (AMD EPYC)."]}